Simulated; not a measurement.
{"what": "The least recoil energy that knocks Si off a surface, as in sputtering and in the ion step of plasma atomic layer etching", "surface": "bare Si(100), with buckled dimers (p(2×2)), then modified (added Cl: 10 in the cell, or 8.5 per nm²)", "kick": "It's given to the Si atom, and not to the ligands that hang on it, along the outward normal.", "series": "Other records change the material, its ending, the modifier, its coverage, the kicked atoms or the angle.", "method": "Born–Oppenheimer molecular dynamics in plane-wave PAW DFT, with r²SCAN in VASP, a cutoff of 400 eV and no dipole correction. It has a shifted 2×2 mesh, Gaussian smearing of 0.08 eV, whose free energy it follows, and the PAW files Cl, H and Si.", "search": "The kicked atoms are given one common velocity, and the rest start still, at 0 K. Velocity Verlet moves them on VASP's forces, with no thermostat and a time step that keeps each move under about 0.1 Å. As bonds stretch, the electrons are solved again from spin-polarised starts, and a lower state is taken. A trial near the threshold then goes back to about where that state became the lower. The energy that it still gains is added to the outward motion of the kicked atoms and their ligands. A trial ends once the leading atom has turned back, or has come clear, with whatever it carries, by 2.5 Å more than the covalent radii's sum and at least 4 Å, or by 0.8 Å less once it's over the whole slab and pulled by under 0.2 eV/Å. One that does neither in 1.6 ps or 700 steps, or that nears the slab's next image, counts as not leaving. One that is clear counts as leaving if it has energy to spare. That is its kinetic energy along the normal, less the binding that remains and the numerical drift of the total energy, of which a hot molecule, or one with atoms that weren't kicked, is charged only its rise's share. The binding comes from the slab and the fragment calculated apart, each neutral and as it stands. Kicks are tried until one that takes it off and one that doesn't lie within 6%. That assumes that a stronger kick never does less, which can fail where the atom runs into others or can take them with it. Where that seemed likely, a weaker kick was tried too.", "limits": "This is one site and one direction, and counts only the first flight. What leaves is taken to be neutral, and the electrons stay in their lowest state that was found. Their total spin is free to change, which a real flight may be too quick for, and would then cost more. There are no vibrations, which would spread the threshold, and no spin–orbit coupling, which would lower it for a heavy open-shell atom. It isn't the ion energy at which sputtering begins, since an ion passes on only part of its energy, and that has to be turned outwards.", "check_against_measurements": "Three thresholds in r²SCAN were checked against electron-beam damage. A threshold's largest part is the energy to free an atom, which was checked by 24 elements' cohesive energies, without zero-point or spin–orbit terms. In r²SCAN those are a mean of 0.36 eV (6%) off, and the differences between elements 0.51 eV (25%), of which 94% have the right sign. The three thresholds meet the marks that were set beforehand, but those differences miss theirs, of 20%, so a comparison between elemental solids is rough. Si's own cohesive energy is 4.67 eV, 0.2% over its sublimation enthalpy at 298 K (CODATA, 1989). Its bonds to other elements weren't checked.", "slab": "Cl₁₀H₁₆Si₅₆, over 118 Å². The slab was cut from the bulk crystal, with 7 atomic layers and an H-capped back. The lowest 2 layers and their H are held. Of the surface before its modification: The p(2×2) buckling stands in for the real face's closely related c(4×2). The modified layer is the lowest, in r²SCAN+rVV10 in our DFT code, of those that learned potentials proposed after 7,504 trial structures. A plasma leaves a layer that is less ordered, and often thicker. Its lattice is r²SCAN+rVV10's, from our DFT code. Its free atoms were relaxed in r²SCAN in VASP, to a largest force of 0.04 eV/Å.", "threshold_in_r²SCAN": {"eV": 5.33, "between_eV": [5.227, 5.441], "found": "as the middle of those two kicks, to within 2.0%", "the_Si_leaves_just_above_it_as": "SiCl₃"}, "the_kicked_atoms": {"about": "In r²SCAN, before the kick. Bonds are judged by distance, up to 1.25 times the covalent radii's sum, but none is counted between a compound's cations, and only one for an H on a non-metal. Bader's charges scatter by about 0.1 e between like atoms, and divide a bond between the host's own atoms unreliably.", "kicked_mass_Da": 28.1, "depth_of_the_Si_under_the_highest_atom_Å": 1.35, "bonds_to_the_rest_Å": {"Si–Si": [2.36], "Si–Cl": [2.03, 2.03, 2.04]}, "in_the_way": "Going straight, a kicked Si would pass 1.52 Å from Cl 76. They're 2.03 Å apart at rest, and their covalent radii sum to 2.13. That atom is carried off too.", "Bader_charges_e": {"the_kicked_Si": 2.02, "mean_of_the_atoms_that_hold_it": {"Cl": -0.73, "Si": 0.14}}, "the_slab's_gap_on_these_k_points_eV": 1.01}, "frozen_removal_energy": {"about": "The energy to take the kicked atoms far away with every atom frozen, theirs and the slab's, as single points on the r²SCAN structure. The slab and the free atoms are each neutral, and each the lowest that a few starting spins led to. The other methods start from r²SCAN's electronic states, and only rVV10 has long-range dispersion. Nothing relaxes, so it's more than a desorption energy.", "eV": {"r²SCAN": 12.57, "r²SCAN+rVV10": 12.7, "PBEsol": 12.65, "RPBE": 11.45, "HSE06": 12.86}, "the_methods": "agree that it costs energy", "spread_eV": 1.41, "spread_%_of_r²SCAN's": 11.2, "moments_in_r²SCAN_μB": {"free Si": 2, "the slab that is left": 2.0}}, "trials_in_r²SCAN": [{"kick_eV": 4.452, "outcome": "the Si turned back", "after_fs": 199, "steps_calculated": 58, "highest_rise_of_its_centre_with_any_ligands_still_near_it_Å": 0.98, "drift_of_the_total_energy_%_of_the_kick": 6.3}, {"kick_eV": 5.227, "outcome": "the Si turned back", "after_fs": 207, "steps_calculated": 60, "highest_rise_of_its_centre_with_any_ligands_still_near_it_Å": 1.1, "gained_by_changes_of_spin_state_eV": 0.03, "drift_of_the_total_energy_%_of_the_kick": 5.3}, {"kick_eV": 5.441, "outcome": "SiCl₃ leaves", "after_fs": 107, "steps_calculated": 34, "highest_rise_of_its_centre_with_any_ligands_still_near_it_Å": 1.23, "kinetic_energy_along_the_normal_eV": 0.93, "binding_that_remains_eV": 0.12, "spare_eV": 0.76, "gained_by_changes_of_spin_state_eV": 0.02, "drift_of_the_total_energy_%_of_the_kick": 2.2}, {"kick_eV": 5.664, "outcome": "SiCl₃ leaves", "after_fs": 100, "steps_calculated": 35, "highest_rise_of_its_centre_with_any_ligands_still_near_it_Å": 1.21, "kinetic_energy_along_the_normal_eV": 1.07, "binding_that_remains_eV": 0.13, "spare_eV": 0.9, "gained_by_changes_of_spin_state_eV": 0.04, "drift_of_the_total_energy_%_of_the_kick": 1.7}, {"kick_eV": 6.138, "outcome": "SiCl₃ leaves", "after_fs": 99, "steps_calculated": 36, "highest_rise_of_its_centre_with_any_ligands_still_near_it_Å": 1.29, "kinetic_energy_along_the_normal_eV": 1.2, "binding_that_remains_eV": 0.13, "spare_eV": 1.03, "gained_by_changes_of_spin_state_eV": 0.07, "drift_of_the_total_energy_%_of_the_kick": 1.6}, {"kick_eV": 8.464, "outcome": "SiCl₃ leaves", "after_fs": 97, "steps_calculated": 43, "highest_rise_of_its_centre_with_any_ligands_still_near_it_Å": 1.44, "kinetic_energy_along_the_normal_eV": 1.38, "binding_that_remains_eV": 0.36, "spare_eV": 1.01, "gained_by_changes_of_spin_state_eV": 0.02, "drift_of_the_total_energy_%_of_the_kick": 0.4}, {"kick_eV": 11.67, "outcome": "SiCl₃ leaves, and is so stretched that it may come apart", "after_fs": 98, "steps_calculated": 52, "highest_rise_of_its_centre_with_any_ligands_still_near_it_Å": 1.8, "kinetic_energy_along_the_normal_eV": 1.91, "binding_that_remains_eV": 0.33, "spare_eV": 1.57, "gained_by_changes_of_spin_state_eV": 0.03, "drift_of_the_total_energy_%_of_the_kick": 0.2}, {"kick_eV": 14.46, "outcome": "SiCl₃ leaves, and is so stretched that it may come apart", "after_fs": 202, "steps_calculated": 104, "highest_rise_of_its_centre_with_any_ligands_still_near_it_Å": 3.84, "kinetic_energy_along_the_normal_eV": 2.07, "binding_that_remains_eV": 0.18, "spare_eV": 1.88, "gained_by_changes_of_spin_state_eV": 0.06, "drift_of_the_total_energy_%_of_the_kick": 0.3}, {"kick_eV": 16.09, "outcome": "SiCl₂ leaves", "others_that_flew_clear_and_were_taken_out": ["Cl, with 0.66 eV along the normal"], "after_fs": 167, "steps_calculated": 92, "highest_rise_of_its_centre_with_any_ligands_still_near_it_Å": 4.19, "kinetic_energy_along_the_normal_eV": 1.51, "binding_that_remains_eV": 0.2, "spare_eV": 1.36, "gained_by_changes_of_spin_state_eV": 0.11, "drift_of_the_total_energy_%_of_the_kick": -0.6}, {"kick_eV": 16.97, "outcome": "Si leaves", "after_fs": 115, "steps_calculated": 72, "highest_rise_of_its_centre_with_any_ligands_still_near_it_Å": 3.31, "kinetic_energy_along_the_normal_eV": 0.81, "binding_that_remains_eV": 0.25, "spare_eV": 0.61, "gained_by_changes_of_spin_state_eV": 0.13, "drift_of_the_total_energy_%_of_the_kick": -0.3}, {"kick_eV": 17.9, "outcome": "Si leaves", "after_fs": 97, "steps_calculated": 77, "highest_rise_of_its_centre_with_any_ligands_still_near_it_Å": 5.64, "kinetic_energy_along_the_normal_eV": 1.99, "binding_that_remains_eV": 0.3, "spare_eV": 1.6, "gained_by_changes_of_spin_state_eV": 0.06, "drift_of_the_total_energy_%_of_the_kick": 0.5}], "the_slowest_flight_that_left": {"about": "In r²SCAN, after the kick of 5.441 eV. The rise, the kinetic energy and the pull are along the normal, for the centre of mass of the kicked atoms with any ligands that hung on them, less any that have broken away. Their moment is that within the PAW spheres, which hold only part of it.", "columns": ["fs", "rise_Å", "kinetic_energy_eV", "the_cell's_potential_energy_eV", "pull_back_eV_per_Å", "moment_μB"], "rows": [[44.8, 0.51, 0.85, 4.16, -0.23, 0.52], [87.89, 1.0, 0.93, 3.04, -0.03, 0.51]], "hardest_pull_eV_per_Å": 1.33, "at_a_rise_of_Å": 0.09, "as_SiCl₃_comes_clear": {"angle_from_the_normal_deg": 5, "kinetic_energy_of_its_sideways_motion_eV": 0.01, "kinetic_energy_of_its_rotation_and_vibration_eV": 0.71, "kinetic_energy_of_the_slab_eV": 0.33, "largest_move_of_an_atom_of_the_slab_Å": 0.14}}, "least_energy_of_a_particle_that_could_give_the_kick": {"about": "By the kinematics of one elastic head-on collision, from the r²SCAN threshold. They hold only for one direct hit from behind the atom, as by an electron that has crossed a thin foil, and aren't thresholds for a plasma's ions.", "an_ion_eV": {"He": 12.2, "Ne": 5.48, "Ar": 5.5, "Kr": 7.09, "Xe": 9.19}, "an_electron_keV": 64.2}, "tests_of_the_method": {"The frozen removal energy in r²SCAN on a Γ-centred 3×3 mesh": {"eV": 12.57, "difference_eV": 0.0, "difference_%": 0.0}}, "structure": {"about": "In Å, with atoms counted from 0.", "cell": [[10.872, 0.0, 0.0], [0.0, 10.872, 0.0], [0.0, 0.0, 26.6]], "symbols": ["Si", "Si", "Si", "Si", "Si", "Si", "Si", "Si", "Si", "Si", "Si", "Si", "Si", "Si", "Si", "Si", "H", "H", "H", "H", "H", "H", "H", "H", "H", "H", "H", "H", "H", "H", "H", "H", "Si", "Si", "Si", "Si", "Si", "Si", "Si", "Si", "Si", "Si", "Si", "Si", "Si", "Si", "Si", "Si", "Si", "Si", "Si", "Si", "Si", "Si", "Si", "Si", "Si", "Si", "Si", "Si", "Si", "Si", "Si", "Si", "Si", "Si", "Si", "Si", "Si", "Si", "Si", "Si", "Cl", "Cl", "Cl", "Cl", "Cl", "Cl", "Cl", "Cl", "Cl", "Cl"], "positions": [[5.436, 5.436, 2.928], [8.154, 8.154, 2.928], [5.436, 0.0, 2.928], [8.154, 2.718, 2.928], [0.0, 5.436, 2.928], [2.718, 8.154, 2.928], [0.0, 0.0, 2.928], [2.718, 2.718, 2.928], [9.513, 6.795, 4.287], [1.359, 9.513, 4.287], [9.513, 1.359, 4.287], [1.359, 4.077, 4.287], [4.077, 6.795, 4.287], [6.795, 9.513, 4.287], [4.077, 1.359, 4.287], [6.795, 4.077, 4.287], [4.622, 4.638, 2.007], [6.25, 6.233, 2.007], [7.356, 7.339, 2.007], [8.951, 8.968, 2.007], [4.644, 10.056, 2.0], [6.227, 0.815, 2.0], [7.338, 1.927, 2.0], [8.969, 3.509, 2.0], [0.791, 6.251, 2.0], [10.08, 4.62, 2.0], [3.533, 8.945, 2.0], [1.903, 7.362, 2.0], [0.814, 0.798, 2.007], [10.057, 10.074, 2.007], [1.92, 1.904, 2.007], [3.515, 3.532, 2.007], [8.183, 5.405, 5.632], [0.008, 8.14, 5.642], [8.13, 0.012, 5.668], [10.876, 2.712, 5.639], [2.709, 5.447, 5.665], [5.384, 8.213, 5.625], [2.731, 10.858, 5.644], [5.46, 2.702, 5.641], [1.339, 6.806, 7.063], [4.062, 9.551, 7.093], [1.372, 1.34, 6.966], [4.114, 4.073, 6.961], [6.779, 6.825, 6.838], [9.499, 9.485, 6.968], [6.781, 1.379, 7.088], [9.533, 4.037, 7.04], [-0.028, 5.42, 8.431], [2.682, 8.18, 8.454], [-0.012, -0.023, 8.29], [2.769, 2.692, 8.284], [5.517, 5.488, 8.228], [8.107, 8.076, 8.258], [5.413, 10.927, 8.509], [8.162, 2.733, 8.476], [4.136, 6.75, 9.637], [6.846, 9.462, 9.688], [4.064, 1.501, 9.878], [6.999, 4.411, 9.688], [9.171, 6.534, 9.686], [1.218, 9.502, 9.782], [9.548, 1.278, 9.76], [1.441, 4.027, 9.664], [3.22, 4.999, 10.883], [5.547, 8.029, 10.997], [2.113, 0.526, 11.007], [5.097, 3.451, 10.98], [5.782, 3.12, 13.214], [10.207, 8.408, 10.905], [8.658, 10.277, 10.933], [0.479, 2.281, 10.89], [8.214, 10.63, 12.908], [7.815, 3.282, 13.177], [0.114, 2.941, 12.807], [2.093, 0.201, 13.045], [5.114, 4.487, 14.563], [5.262, 1.287, 13.917], [2.565, 5.711, 12.7], [10.679, 7.991, 12.863], [4.385, -1.741, 12.266], [6.73, 6.869, 12.23]], "held_atoms": [0, 1, 2, 3, 4, 5, 6, 7, 8, 9, 10, 11, 12, 13, 14, 15, 16, 17, 18, 19, 20, 21, 22, 23, 24, 25, 26, 27, 28, 29, 30, 31], "kicked_atoms": [68], "direction_of_the_kick": [0, 0, 1], "moves_of_over_0.2_Å_by_the_end_of_the_trial_at_5.441_eV": {"Si 68": [0.52, -0.17, 2.29], "Cl 73": [-0.41, 0.07, 0.95], "Cl 76": [-0.04, 0.09, 1.01], "Cl 77": [-0.02, 0.19, 0.87]}}, "run_times": ["r²SCAN relaxation in VASP (82 atoms): 289 s on 32 vCPUs (AMD EPYC).", "single point in VASP (r²SCAN), 13 runs (78 to 82 atoms): 61 to 1,936 s each on 32 vCPUs (AMD EPYC, Intel Xeon).", "single points of a free atom or molecule in VASP, in several spin states (r²SCAN), 8 runs (1 to 4 atoms): 33 to 98 s each on 16 vCPUs (AMD EPYC).", "a leg of a r²SCAN trajectory in VASP, 30 runs (82 atoms): 341 to 6,486 s each on 32 vCPUs (AMD EPYC, Intel Xeon).", "single points in VASP (r²SCAN, r²SCAN+rVV10, PBEsol, RPBE), 2 runs (81 to 82 atoms): 165 to 253 s each on 32 vCPUs (AMD EPYC).", "single points of a free atom or molecule in VASP, in several spin states (r²SCAN, r²SCAN+rVV10, PBEsol, RPBE) (1 atoms): 51 s on 16 vCPUs (AMD EPYC).", "r²SCAN single point in VASP, with Bader's charges by critic2 (82 atoms): 112 s on 32 vCPUs (Intel Xeon).", "single points in VASP (r²SCAN, HSE06), 2 runs (81 to 82 atoms): 733 to 3,576 s each on 32 vCPUs (AMD EPYC).", "single points of a free atom or molecule in VASP, in several spin states (r²SCAN, HSE06) (1 atoms): 46 s on 16 vCPUs (AMD EPYC)."]}